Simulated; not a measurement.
{"formula": "Li5ReO6", "space_group": "C2/m", "property": "infrared spectrum", "method": {"name": "r²SCAN, from the harmonic vibrations at Γ and the Born charges", "program": "dft", "known_error": "In our tests of r²SCAN on 200 measured infrared and Raman lines of 41 crystals, half of the frequencies were within 1.6% and nine in ten within 7%, soft ones worst, but no intensity was compared with a measurement."}, "notes": ["By symmetry, the optical modes are 7Ag + 8Bg, seen in Raman spectra alone; and 7Au + 11Bu, seen in infrared spectra alone.", "Only a few kinds of bond are examined in naming a mode's motion, so it may also stretch others.", "The lines are at their harmonic, transverse frequencies. Stability away from Γ wasn't calculated. Intensities are areas, averaged over directions and for a mole of the formula as it's written. A relative one has the largest as 100, and is null where symmetry forbids the line. Brackets give the direction of the field that is absorbed. Only the main shares of the kinetic energy are given.", "The values leave out spin–orbit coupling.", "The remaining notes are on the crystal's structure and ground state.", "The gap in r²SCAN is typically 20 to 30% too narrow, by our tests."], "values": {"infrared_active_lines": 18, "strongest_line_cm-1": 292, "its_intensity_km_per_mol": 1693, "total_intensity_km_per_mol": 9890, "highest_polar_longitudinal_frequency_cm-1": 803, "lines": [{"frequency_cm-1": 151, "symmetry": "Bu (⊥ b)", "relative_intensity": 30, "raman_active": false, "kinetic_energy": "Li 90%"}, {"frequency_cm-1": 208, "symmetry": "Bu (⊥ b)", "relative_intensity": 2, "raman_active": false, "kinetic_energy": "Li 67%, Re 21%"}, {"frequency_cm-1": 243, "symmetry": "Au (∥ b)", "relative_intensity": 0, "raman_active": false, "kinetic_energy": "Li 72%, Re 17%"}, {"frequency_cm-1": 252, "symmetry": "Bu (⊥ b)", "relative_intensity": 72, "raman_active": false, "kinetic_energy": "Li 49%, O 34%, Re 16%"}, {"frequency_cm-1": 274, "symmetry": "Ag", "relative_intensity": null, "raman_active": true, "kinetic_energy": "O 98%", "motion": "turns ReO₆ groups"}, {"frequency_cm-1": 275, "symmetry": "Bg", "relative_intensity": null, "raman_active": true, "kinetic_energy": "O 96%", "motion": "turns ReO₆ groups"}, {"frequency_cm-1": 285, "symmetry": "Bg", "relative_intensity": null, "raman_active": true, "kinetic_energy": "Li 62%, O 38%"}, {"frequency_cm-1": 292, "symmetry": "Au (∥ b)", "relative_intensity": 100, "raman_active": false, "kinetic_energy": "Li 50%, O 41%"}, {"frequency_cm-1": 305, "symmetry": "Bu (⊥ b)", "relative_intensity": 20, "raman_active": false, "kinetic_energy": "O 81%, Li 16%", "motion": "bends ReO₆ groups"}, {"frequency_cm-1": 308, "symmetry": "Bg", "relative_intensity": null, "raman_active": true, "kinetic_energy": "O 57%, Li 43%", "motion": "turns ReO₆ groups"}, {"frequency_cm-1": 323, "symmetry": "Ag", "relative_intensity": null, "raman_active": true, "kinetic_energy": "Li 96%"}, {"frequency_cm-1": 335, "symmetry": "Bg", "relative_intensity": null, "raman_active": true, "kinetic_energy": "Li 90%"}, {"frequency_cm-1": 338, "symmetry": "Au (∥ b)", "relative_intensity": 0, "raman_active": false, "kinetic_energy": "O 95%", "motion": "bends ReO₆ groups"}, {"frequency_cm-1": 341, "symmetry": "Bu (⊥ b)", "relative_intensity": 79, "raman_active": false, "kinetic_energy": "O 49%, Li 47%"}, {"frequency_cm-1": 369, "symmetry": "Bu (⊥ b)", "relative_intensity": 33, "raman_active": false, "kinetic_energy": "Li 89%"}, {"frequency_cm-1": 380, "symmetry": "Au (∥ b)", "relative_intensity": 18, "raman_active": false, "kinetic_energy": "O 88%", "motion": "bends ReO₆ groups"}, {"frequency_cm-1": 391, "symmetry": "Au (∥ b)", "relative_intensity": 28, "raman_active": false, "kinetic_energy": "Li 84%"}, {"frequency_cm-1": 398, "symmetry": "Bu (⊥ b)", "relative_intensity": 42, "raman_active": false, "kinetic_energy": "Li 64%, O 32%"}, {"frequency_cm-1": 411, "symmetry": "Bg", "relative_intensity": null, "raman_active": true, "kinetic_energy": "Li 91%"}, {"frequency_cm-1": 420, "symmetry": "Ag", "relative_intensity": null, "raman_active": true, "kinetic_energy": "Li 95%"}, {"frequency_cm-1": 431, "symmetry": "Bg", "relative_intensity": null, "raman_active": true, "kinetic_energy": "Li 95%"}, {"frequency_cm-1": 443, "symmetry": "Au (∥ b)", "relative_intensity": 0, "raman_active": false, "kinetic_energy": "Li 59%, O 34%"}, {"frequency_cm-1": 444, "symmetry": "Bu (⊥ b)", "relative_intensity": 13, "raman_active": false, "kinetic_energy": "Li 71%, O 23%"}, {"frequency_cm-1": 479, "symmetry": "Bu (⊥ b)", "relative_intensity": 15, "raman_active": false, "kinetic_energy": "Li 56%, O 39%"}, {"frequency_cm-1": 481, "symmetry": "Bg", "relative_intensity": null, "raman_active": true, "kinetic_energy": "O 95%", "motion": "bends ReO₆ groups"}, {"frequency_cm-1": 492, "symmetry": "Ag", "relative_intensity": null, "raman_active": true, "kinetic_energy": "O 100%", "motion": "bends ReO₆ groups"}, {"frequency_cm-1": 519, "symmetry": "Ag", "relative_intensity": null, "raman_active": true, "kinetic_energy": "O 100%", "motion": "bends ReO₆ groups"}, {"frequency_cm-1": 626, "symmetry": "Au (∥ b)", "relative_intensity": 52, "raman_active": false, "kinetic_energy": "O 86%", "motion": "stretches Re–O antisymmetrically"}, {"frequency_cm-1": 627, "symmetry": "Bu (⊥ b)", "relative_intensity": 52, "raman_active": false, "kinetic_energy": "O 85%", "motion": "stretches Re–O antisymmetrically"}, {"frequency_cm-1": 644, "symmetry": "Bg", "relative_intensity": null, "raman_active": true, "kinetic_energy": "O 89%", "motion": "stretches Re–O antisymmetrically"}, {"frequency_cm-1": 655, "symmetry": "Ag", "relative_intensity": null, "raman_active": true, "kinetic_energy": "O 92%", "motion": "stretches Re–O antisymmetrically"}, {"frequency_cm-1": 693, "symmetry": "Bu (⊥ b)", "relative_intensity": 28, "raman_active": false, "kinetic_energy": "O 72%, Li 20%", "motion": "stretches Re–O antisymmetrically"}, {"frequency_cm-1": 814, "symmetry": "Ag", "relative_intensity": null, "raman_active": true, "kinetic_energy": "O 100%", "motion": "stretches Re–O symmetrically"}]}, "structure": {"cell": {"a": 5.029, "b": 8.676, "c": 4.997, "beta": 110.03}, "sites": [["Li", "2a", 0, 0, 0], ["Li", "4g", 0, 0.3233, 0], ["Li", "4h", 0, 0.1663, 0.5], ["Re", "2d", 0, 0.5, 0.5], ["O", "4i", 0.2717, 0, 0.7266], ["O", "8j", 0.2304, 0.3468, 0.734]], "relaxed_in": "r²SCAN", "starting_structure": "a measured one from the Crystallography Open Database"}, "ground_state": {"method": "r²SCAN", "program": "dft", "energy_above_hull_meV_per_atom": 0, "magnetic_order": "none"}, "notes_on_the_results": {"notes": ["The Born charges, as means over directions and each element's atoms, are 1.14 for Li, 6.90 for Re and −2.10 for O. A line's dipole needn't follow from the mean Born charges, since their principal values run from 0.38 to 1.67 for Li and from −3.56 to −1.26 for O."]}, "run_times": {"this_property": ["r²SCAN DFPT Γ-point phonons, permittivity and Born charges with their ground state (12 atoms, 135 k-points, further k-points of its own for the field's response): 17 s on 16 vCPUs (AMD EPYC)."]}}